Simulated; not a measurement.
{"material": "amorphous Ta₆₄Ba₃₆ oxide", "nominal_atomic_percent": {"Ba": 12.16, "O": 66.22, "Ta": 21.62}, "how_its_cells_were_made": "The learned potential PET-MAD-S 1.6 cooled 6 melts of about 102 atoms (starting temperature 4300 to 4500 K) at 94 to 99 K/ps, with its pressure corrected to DFT's, to 45% of their starting temperature, and then to 300 K in a few ps. VASP, in r²SCAN+rVV10 without spin, then relaxed each glass's atoms and volume at 0 K. Springs kept the hot anions from pairing. So fast a quench leaves more disorder than a real glass has, and the composition may really crystallise or unmix.", "cell": "Number 2 of 6. One cell's values scatter about the glass's.", "atoms_in_the_cell": {"Ba": 12, "O": 67, "Ta": 22}, "structure": {"method": "A learned potential's quench, last relaxed in r²SCAN+rVV10 by our DFT code.", "cubic_cell_side_angstrom": 11.722, "positions_angstrom": {"Ba": [[9.52, 6.05, 5.07], [11.07, 9.5, 9.26], [8.93, 0.75, 11.44], [7.74, 4.54, 2.37], [3.61, 8.99, 9.69], [2.6, 10.69, 2.54], [4.03, 2.0, 8.41], [5.59, 4.52, 11.02], [11.47, 1.39, 7.41], [5.69, 8.67, 5.03], [7.11, 10.91, 8.03], [0.41, 2.69, 2.31]], "O": [[11.32, 5.27, 2.11], [5.09, 11.27, 9.61], [6.44, 11.38, 0.52], [9.55, 4.12, 8.34], [8.41, 6.26, 7.41], [0.89, 0.51, 0.93], [4.1, 9.68, 7.05], [2.5, 1.87, 3.4], [5.82, 3.08, 1.74], [2.19, 11.5, 5.19], [11.18, 5.57, 10.07], [4.54, 3.06, 4.67], [2.03, 2.43, 6.51], [0.67, 4.09, 11.69], [11.37, 1.82, 4.8], [5.3, 9.13, 2.53], [8.4, 9.91, 10.09], [2.27, 6.39, 6.69], [9.83, 1.24, 2.46], [6.73, 4.3, 8.33], [11.38, 0.5, 9.99], [1.94, 11.43, 8.01], [4.11, 10.26, 0.3], [9.43, 7.52, 9.52], [9.18, 2.42, 6.34], [3.88, 1.17, 1.17], [5.59, 6.04, 1.48], [8.41, 7.09, 2.99], [9.94, 10.71, 7.2], [7.54, 1.86, 4.13], [6.94, 4.58, 5.01], [9.5, 11.59, 4.66], [6.61, 1.96, 6.84], [6.78, 8.23, 8.61], [9.66, 6.84, 0.55], [9.44, 3.91, 0.31], [2.56, 7.21, 2.34], [3.29, 5.64, 0.16], [5.79, 8.45, 11.0], [2.13, 8.81, 5.08], [2.61, 4.24, 9.43], [8.11, 8.83, 6.03], [9.7, 3.76, 3.8], [0.8, 6.68, 0.37], [11.21, 8.2, 2.29], [10.96, 8.52, 5.56], [11.24, 6.45, 7.25], [0.6, 6.52, 4.32], [4.4, 0.85, 6.2], [4.14, 4.36, 7.04], [3.33, 4.08, 2.28], [7.29, 6.22, 10.08], [0.19, 10.81, 3.26], [6.71, 11.13, 5.43], [2.03, 6.71, 9.42], [8.3, 1.61, 9.03], [7.7, 8.65, 0.7], [9.77, 10.25, 1.17], [4.93, 0.77, 3.6], [1.38, 10.04, 10.82], [1.22, 8.89, 7.44], [4.47, 5.91, 4.05], [5.7, 6.43, 6.49], [9.23, 9.47, 3.5], [2.96, 0.89, 10.52], [4.69, 6.3, 8.94], [5.63, 2.0, 10.67]], "Ta": [[6.66, 6.32, 8.18], [10.23, 11.11, 2.83], [4.84, 0.45, 11.22], [3.15, 5.58, 8.17], [7.7, 8.21, 10.36], [2.42, 10.25, 6.67], [0.98, 7.63, 5.92], [5.81, 9.59, 0.85], [6.15, 1.08, 5.11], [1.25, 0.14, 10.91], [9.22, 8.29, 1.87], [1.73, 5.48, 10.89], [4.36, 2.32, 2.53], [9.58, 2.04, 4.46], [8.02, 2.91, 7.81], [3.93, 5.84, 2.15], [10.03, 5.96, 8.54], [5.19, 4.8, 5.4], [10.67, 5.23, 0.21], [0.66, 6.83, 2.41], [9.56, 9.82, 5.61], [2.93, 1.55, 5.22]]}}, "density": {"method": "The volume that VASP's r²SCAN+rVV10 gave after the learned potential's quench.", "known_error": "It was 4% from the measured density (root mean square) in 45 oxide glasses and dense films.", "g_per_cm3": 6.91}, "thermal_conductivity": {"method": "Calculated by the harmonic theory of Allen and Feldman, in r²SCAN+rVV10 without spin, by our plane-wave PAW DFT code. That relaxed the cell's atoms again at its volume, to 0.003 eV/Å, and found its force constants by perturbation theory, at 500 eV and Γ. They were interpolated to 4×4×4 wavevectors, with the long-ranged forces of the Born charges. A mode's diffusivity sums its couplings to the others by the heat flux, and we gave that sum's delta function a Gaussian's standard deviation of 0.94 meV, which is four spacings of the lower half of the modes. The modes have Bose–Einstein statistics, and the structure is frozen at every temperature. Anharmonicity, the long free paths of sound waves, any electrons' heat and a film's interfaces are left out.", "known_error": "It usually reads low, and it failed its check on films. For about 55 bulk oxide glasses at room temperature, it gave a median 0.8 of the measured value, and 0.65 to 1.1 for eight in ten. About a quarter of those were measured as diffusivities, which we multiplied by our own heat capacities. For 19 oxide and nitride films the median was 0.8 too, but that range was 0.5 to 1.6, and it predicted the changes between one laboratory's films no better than assuming none. In–Zn and In–Ga–Zn oxides read 0.45 to 0.75, and no oxide of Hf or Zr could be checked. Other temperatures are nearly unchecked, and the cold values can be much lower still, as Si₃N₄'s was at 100 K.", "at_300_k_w_per_m_k": 0.516, "along_x_y_and_z_at_300_k_w_per_m_k": [0.496, 0.464, 0.587], "by_temperature_w_per_m_k": {"100 K": 0.308, "150 K": 0.388, "200 K": 0.444, "250 K": 0.485, "300 K": 0.516, "400 K": 0.555, "500 K": 0.577, "600 K": 0.591}}, "dielectric_response": {"method": "Perturbation theory in r²SCAN+rVV10 by our DFT code, on a shifted 2×2×2 mesh, with the ions' part from the harmonic modes at Γ. One soft mode can dominate that part in a cell.", "known_error": "These weren't themselves checked against measurements. In 356 oxide cells both constants were a median 2% above those of a method in VASP, whose static constant erred by about 25% against measured oxides. That one was 1.6 to 1.8 times too high for five of nine films with much La or Zr, and only 0.4 to 0.6 of the four highest measured constants, those of Nb₂O₅, SrTa₂O₆, LaLuO₃ and a bismuth borate.", "electronic_dielectric_constant": 3.7, "static_dielectric_constant": 15.9, "mean_born_charges_e": {"Ba": 2.86, "O": -2.26, "Ta": 5.32}}, "run_times": ["r²SCAN+rVV10 relaxation, perturbation theory with a field and Allen–Feldman sums in our DFT code (101 atoms): 709 s on 16 vCPUs (AMD EPYC)."]}